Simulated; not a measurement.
{"formula": "Ca4PtGe3", "space_group": "Pmm2", "property": "electric field gradients and quadrupole couplings", "method": {"name": "r²SCAN", "program": "dft", "known_error": "These runs use's own PAW data, which differ from the ground state's."}, "notes": ["The gradients are for atoms at rest. Vzz is the tensor's principal value of largest size. A coupling is the size of eQVzz/h, for the isotope's tabulated quadrupole moment Q (Stone, IAEA, INDC(NDS)-0833, 2021). A site's number counts its element's sites in the structure's order.", "Spin–orbit coupling is left out, which can move the gradients at and beside Pt. In our tests it moved some heavy elements' by next to nothing, and Bi's in Bi₂Se₃ by over half.", "We haven't compared a gradient at Pt with measurement, so the known error doesn't cover it."], "caution": "Some of these results are doubtful; see the notes after them.", "structure": {"cell": {"a": 4.068, "b": 4.528, "c": 10.699}, "sites": [["Ca", "1a", 0, 0, 0], ["Ca", "1b", 0, 0.5, 0.4879], ["Ca", "1c", 0.5, 0, 0.7125], ["Ca", "1d", 0.5, 0.5, 0.2145], ["Pt", "1a", 0, 0, 0.2889], ["Ge", "1b", 0, 0.5, 0.7756], ["Ge", "1c", 0.5, 0, 0.4197], ["Ge", "1d", 0.5, 0.5, 0.9246]], "relaxed_in": "r²SCAN", "starting_structure": "a calculated one from the Alexandria database"}, "values": {"sites": {"Ca1": {"Vzz_1e21_V_per_m2": 1.29, "asymmetry": 0.64, "isotope": "43Ca", "quadrupole_coupling_size_MHz": 1.27, "highest_NQR_line_MHz": 0.26}, "Ca2": {"Vzz_1e21_V_per_m2": -1.36, "asymmetry": 0.3, "isotope": "43Ca", "quadrupole_coupling_size_MHz": 1.34, "highest_NQR_line_MHz": 0.285}, "Ca3": {"Vzz_1e21_V_per_m2": -0.8, "asymmetry": 0.09, "isotope": "43Ca", "quadrupole_coupling_size_MHz": 0.79, "highest_NQR_line_MHz": 0.169}, "Ca4": {"Vzz_1e21_V_per_m2": -2.04, "asymmetry": 0.14, "isotope": "43Ca", "quadrupole_coupling_size_MHz": 2.01, "highest_NQR_line_MHz": 0.43}, "Pt": {"Vzz_1e21_V_per_m2": 13.0, "asymmetry": 0.63, "Vzz_axis": "along b"}, "Ge1": {"Vzz_1e21_V_per_m2": -9.75, "asymmetry": 0.76, "isotope": "73Ge", "quadrupole_coupling_size_MHz": 46.2, "highest_NQR_line_MHz": 7.33}, "Ge2": {"Vzz_1e21_V_per_m2": -7.19, "asymmetry": 0.3, "isotope": "73Ge", "quadrupole_coupling_size_MHz": 34.1, "highest_NQR_line_MHz": 5.64}, "Ge3": {"Vzz_1e21_V_per_m2": -10.5, "asymmetry": 0.82, "isotope": "73Ge", "quadrupole_coupling_size_MHz": 49.6, "highest_NQR_line_MHz": 7.8}}}, "ground_state": {"method": "r²SCAN", "program": "dft", "energy_above_hull_meV_per_atom": 54, "magnetic_order": "none"}, "notes_on_the_results": {"notes": ["At Pt, a coarser mesh of k-points changes the gradient by 6%.", "By Löwdin's projections in the DFT code, Pt's d orbitals hold 9.11 electrons, and dxy + dx²−y² − (dxz + dyz)/2 − dz² is −0.16, with z along the axis of Vzz. These counts move charge from anions to cations, so they compare only between sites with like neighbours, and to about 0.03 electron. A positive imbalance makes Vzz more positive, but uneven p orbitals, which aren't counted, often outweigh it.", "The gradient at Pt is what is left of large parts that cancel.", "At Ca1, Ca2, Ca3, Ca4, Ge1, Ge2 and Ge3, a coarser mesh of k-points may change the gradient by up to a quarter, or by 0.04 × 10²¹ V/m² where it is small.", "Where the asymmetry is near 1, Vzz's sign and axis say little."]}, "run_times": {"this_property": ["r²SCAN single point with electric field gradients (8 atoms, 2,016 k-points): 4.0 min on 4 vCPUs (Intel Xeon).", "r²SCAN single point with electric field gradients on a coarser k-mesh as a check (8 atoms, 960 k-points): 62 s on 4 vCPUs (Intel Xeon).", "r²SCAN single point (8 atoms, 432 k-points): 34 s on 4 vCPUs (AMD EPYC).", "Together these used 22 vCPU-minutes."]}}